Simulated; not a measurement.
{"series": "Permittivity and gap: perovskite ATaO₃, as a (001) film at 0% biaxial strain", "what_changes": "A", "about": "These values are gathered from the members' own records, and the series may have further members that aren't given here. A pair of members is compared in the methods that have both. The methods disagree on it if two put it in opposite orders, each by more than any stated margin, and it's otherwise too close to tell if one is within that margin. Signs are counted likewise. A percentage is null where the mean size is within the margin. Agreement between methods doesn't show that they're right.", "quantities": [{"quantity": "1000 over the static permittivity normal to the film", "methods_and_checks": ["DFT in VASP at 0 K, in small ordered cells, from structures that the learned potential PET-MAD proposed. Each functional has its own relaxations. A ferroelectric cell's permittivity is that of one frozen domain. So a dopant or strain that makes it more polar can lower it here, and yet raise it at room temperature, by bringing the Curie point nearer. No such permittivity has a check against measurements. Of the checks against measurements that bear on such cells, r²SCAN+rVV10 passed 2 and missed 3, as the members' records say. "]}, {"quantity": "1000 over the mean static permittivity", "methods_and_checks": ["DFT in VASP at 0 K, in small ordered cells, from structures that the learned potential PET-MAD proposed. Each functional has its own relaxations. A ferroelectric cell's permittivity is that of one frozen domain. So a dopant or strain that makes it more polar can lower it here, and yet raise it at room temperature, by bringing the Curie point nearer. No such permittivity has a check against measurements. Of the checks against measurements that bear on such cells, r²SCAN+rVV10 passed 2 and missed 3, as the members' records say. "]}, {"quantity": "the permittivity between fields of ±1 MV/cm normal to the film", "methods_and_checks": ["DFT in VASP at 0 K, in small ordered cells, from structures that the learned potential PET-MAD proposed. Each functional has its own relaxations. Of the checks against measurements that bear on such cells, r²SCAN+rVV10 passed none and missed 1, as the members' records say."]}, {"quantity": "the gap, in eV", "methods_and_checks": ["DFT in VASP at 0 K, in small ordered cells, from structures that the learned potential PET-MAD proposed. Each functional has its own relaxations, but for the hybrids and any G₀W₀, which are on the r²SCAN+rVV10 structures. Of the checks against measurements that bear on such cells, HSE06 passed 1 and missed none, as the members' records say."], "agreement": {"margin": 0.02, "all methods": {"on_each_pair's_order": {"agree": 1, "disagree": 0}}, "PBEsol against r²SCAN+rVV10": {"on_each_pair's_order": {"agree": 1, "disagree": 0}, "mean_difference": -0.56, "mean_absolute_difference_as_percent_of_the_mean_size": 18.9}, "LDA against r²SCAN+rVV10": {"on_each_pair's_order": {"agree": 1, "disagree": 0}, "mean_difference": -0.505, "mean_absolute_difference_as_percent_of_the_mean_size": 17.1}, "HSE06 against r²SCAN+rVV10": {"on_each_pair's_order": {"agree": 1, "disagree": 0}, "mean_difference": 0.975, "mean_absolute_difference_as_percent_of_the_mean_size": 32.9}, "dielectric-dependent hybrid against r²SCAN+rVV10": {"on_each_pair's_order": {"agree": 1, "disagree": 0}, "mean_difference": 1.18, "mean_absolute_difference_as_percent_of_the_mean_size": 39.9}}}]}